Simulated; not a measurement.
{"formula": "Cu2BeSiSe4", "space_group": "I-42m", "property": "self-trapping of a carrier as a small polaron", "of": {"carrier": "electron"}, "method": {"name": "r²SCAN supercell at one k-point, searched from several distortions in PBEsol, with the carrier's self-interaction avoided by taking its energy from an orbital of the distorted, neutral cell and its forces from a run with a twentieth of it", "program": "VASP 6.6.1, with our DFT code for the permittivities", "known_error": "In 34 cases in oxides and halides, of which only three were free holes, it agreed with measurement on whether a carrier traps itself."}, "notes": ["A starting distortion around a single atom was calculated for Si and Cu, and for no other element.", "The remaining notes are on the crystal's structure and ground state.", "Another structure of this formula, one from our own calculations in space group I-4, lies 34 meV per atom below the crystal.", "r²SCAN puts Cu's and Ag's filled d levels too high, so such a compound's gap is typically 0.6 to 1.1 eV too narrow, and can close."], "structure": {"cell": {"a": 5.312, "c": 11.176}, "sites": [["Cu", "4d", 0, 0.5, 0.25], ["Be", "2a", 0, 0, 0], ["Si", "2b", 0, 0, 0.5], ["Se", "8i", 0.247, 0.247, 0.1187]], "relaxed_in": "r²SCAN", "starting_structure": "a calculated one, made by putting other elements into a structure from the Materials Project or the Crystallography Open Database and relaxing it with the learned potential PET-OMat"}, "values": {"trapping_energy_eV": 0.0}, "ground_state": {"method": "r²SCAN", "program": "our DFT code", "energy_above_hull_meV_per_atom": 37, "magnetic_order": "none"}, "notes_on_the_results": {"notes": ["The supercell has 48 atoms, and its images lie 10.1 Å apart. In that cell, at one mean-value k-point, away from Γ, VASP relaxed two starting distortions with PBEsol, in which none bound the electron, and then the likeliest of them with r²SCAN. In r²SCAN, at that k-point, the undistorted cell's lowest empty orbital is 49% on Se, 28% on Si, 12% on Cu and 10% on Be, counting only what lies within spheres about the atoms, which would miss much of it if it is s-like.", "No self-trapped electron was found. From the likeliest starting structure it spread too far to count as localised in both functionals, even when the forces that it exerts on the atoms were artificially increased. So the trapping energy is given as 0. A large polaron, wider than the cell, isn't ruled out."]}, "run_times": {"this_property": ["Our DFT code, r²SCAN single point (8 atoms, 75 k-points): 9 s on 4 vCPUs (AMD EPYC).", "Our DFT code, r²SCAN DFPT Γ-point phonons, permittivity and Born charges with their ground state (8 atoms, 147 k-points, 9×9×9 k-mesh for the density and further k-points of its own for the field's response): 55 s on 16 vCPUs (AMD EPYC).", "pydefect, finite-size charge corrections: 2 s on 4 vCPUs (AMD EPYC)."]}}